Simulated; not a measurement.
{"step": "AlCl3* → AlCl2* + Cl*", "covered_by": "acac*, 4 in the cell, or 2.5 a nm²", "abbreviations": {"acac": "acetylacetonate, C5H7O2"}, "face": "RuAl(100)", "about": "Part of a network of reactions for the thermal atomic layer deposition of RuAl on itself. The slab was cut from the crystal at rev-vdW-DF2's lattice (a = 2.993 Å), and is 8.8 Å thick, with its lowest 57% of atoms held and Al outermost. In rev-vdW-DF2 it had the lowest surface energy of 8 endings of 5 low-index faces that aren't polar, each in its smallest cell, at chemical potentials midway between those of the film's equilibria with its two neighbouring solids. In rev-vdW-DF2's tests of this slab with Cl, CO and an adatom, a finer k-mesh than the energies' moved an energy of adsorption by up to 0.02 eV (0.9%), a wider cell (where the site was the same) by 0.02 eV (0.9%), and more held layers by 0.02 eV (1.2%), where the percentages are of those energies' mean size.", "method": "Plane-wave PAW DFT in our DFT code. rev-vdW-DF2 made the structures and vibrations, from starts that learned potentials proposed, and r²SCAN+rVV10, optB88-vdW and RPBE are single points on those structures. optB88-vdW is close kin to rev-vdW-DF2, so their agreement shows little. RPBE has no dispersion, so it binds large fragments too weakly, to the slab and to each other. A star marks what is adsorbed. Energies are electronic, with no zero-point energy unless they say so. PET-MAD ran with D3 dispersion. The slab is Al72Ru54, with its lowest 72 atoms held, in a cell of 1.61 nm² by 27.5 Å, with a dipole correction. Its k-mesh is 2×2 shifted for structures and 3×3 for energies, which are extrapolated from a Gaussian smearing of 0.2 eV. Each energy had a search for lower electronic states. rev-vdW-DF2's also tested for a magnet, and the other methods have spin only where it found one. In a bond or a structure the slab's atoms are marked (s) and the layer's (l), and z is from the slab's highest atom under the layer alone. Atoms count as bonded within 1.22 times the sum of their covalent radii plus 0.1 Å, and hollows of different stacking aren't told apart. Wavenumbers are with the slab held still, so by the reduced mass the stretch of a bond to one of its atoms is too low, by up to about half where that atom is much the lighter. The layer is held still too, so the stretch of a heavy atom's bond to one of its light atoms can be several times too low. The layer's copies are spectators, and whatever the equation names is added to them. Every structure has that same count, which stay whole on the slab but are arranged anew, and its energy is taken against the layer alone, as its own search arranged it, which needn't be the lowest way. What is added can squeeze the spectators into the rest of a small cell, which can cost more than on a wide face at this coverage. Only a metal atom that is added, bare or in a complex, may bond to spectators, and not if one of its ligands is their like. Any other bond to one counts as another species, and so as another step. Whether such a layer would form, or last at a process's temperature, isn't tested here. Each reactant and product is at its lowest found, in a cell of its own with the whole layer. But AlCl3* was sought by landing the free molecule, so a lower form may lie behind a barrier. A path may pass through such a form, and the values still count from the given one.", "the_layer_alone_in_rev-vdW-DF2": {"copies_by_their_bonds": {"O to 1 Al (×2)": 3, "C to 1 Al; O to 1 Al (×2)": 1}}, "search": "The learned potential PET-MAD began 18 scans and 40 guesses with the bonds half made, tried tops in 80 further arrangements of the spectators, and refined the lowest. DFT tried 2 of its lowest paths, and a lower one may exist. Moves between sites, of the spectators too, are taken to be faster than the step.", "known_errors": ["Against 15 barriers of small molecules on Ru, Rh, Ir and NiAl, derived from measurements (three are those of functionals that match molecular beams, one of them RPBE), the mean absolute error was 0.41 eV (46% of the mean size) in rev-vdW-DF2, 0.50 (55%) in r²SCAN+rVV10, 0.35 (39%) in optB88-vdW and 0.16 (18%) in RPBE. On average rev-vdW-DF2 put the 7 from the gas 0.56 eV (77%) too low, the 5 splittings on the surface 0.29 eV (31%) too low and the 3 recombinations 0.28 eV (22%) too high. In rev-vdW-DF2, 29 differences between them of over 0.2 eV (0.87 on average) were 58% off, and 86% had the right sign. So rev-vdW-DF2 missed our pass mark (0.2 eV and 25%, with differences under 50% off and 85% right in sign). RPBE met it. Trends between faces are barely tested. No measured case had a halogen, a precursor or a large ligand, or was on Mo or a silicide.", "In all 26 whole reactions that were checked against tabulated enthalpies (of metal halides, carbonyls and RuO₄), all four methods put the way from the gaseous precursor to the film too far uphill, by a mean 1.6 to 1.9 eV a molecule (47% to 57% of the mean size). Their spread doesn't show this error, and how it's shared among the steps is unknown.", "That check is of clean faces. Among spectators only two values were checked, water's binding among O on Ru and CO's barrier to burning among O on Rh (with 0.44 of a layer, against the measured 0.5), and the mean absolute error was 0.18 eV (20% of the mean size) in rev-vdW-DF2, 0.33 (37%) in r²SCAN+rVV10, 0.18 (21%) in optB88-vdW and 0.27 (30%) in RPBE. These are too few for a pass.", "A lower arrangement may exist. A fragment that is no step's reactant has seldom had such a start.", "Of 161 random states and tops on covered faces, a search twice as long from another seed found one lower by over 0.1 eV for 29 (18%), by 1.12 eV at most, and only a higher one for 25. It found one for 1 of the 2 that had none.", "In 14 random cases with no spin in the narrower cells, VASP's r²SCAN+rVV10 gave the saddles' heights over their two ends within 0.008 eV of this program's on average (1.0% of their mean size), and 0.04 eV at worst."], "outcome": "The top is a saddle that was converged on DFT's forces, with a negative curvature along its mode. DFT relaxations from its two sides gave the structures before and after it. Those could stop at 0.05 eV/Å, so either may be a shelf and no true minimum.", "top_above_the_reactants_eV": {"covered": {"rev-vdW-DF2": 0.77, "r²SCAN+rVV10": 0.94, "optB88-vdW": 0.79, "RPBE": 0.32, "range": "0.62 eV, 88% of their mean size (0.17 eV without RPBE)"}, "clean": {"rev-vdW-DF2": 0.57, "r²SCAN+rVV10": 0.69, "optB88-vdW": 0.54, "RPBE": 0.51}}, "top_above_the_free_molecule_eV": {"covered": {"rev-vdW-DF2": -1.98, "r²SCAN+rVV10": -2.22, "optB88-vdW": -2.11, "RPBE": -0.37, "range": "1.85 eV, 111% of their mean size (0.24 eV without RPBE)", "signs": "agree"}, "clean": {"rev-vdW-DF2": -1.98, "r²SCAN+rVV10": -1.97, "optB88-vdW": -2.03, "RPBE": -1.16}}, "rise_of_the_top_from_the_clean_face_eV": {"rev-vdW-DF2": -0.01, "r²SCAN+rVV10": -0.24, "optB88-vdW": -0.08, "RPBE": 0.79, "range": "1.03 eV, 368% of their mean size (0.23 eV without RPBE)", "signs": "differ, but only by RPBE's"}, "rates": {"about": "By transition-state theory, at kT/h over the highest in free energy of the top and the two sides, with no tunnelling, diffusion or count of equivalent paths. Where two fragments meet, a constant is per site, and is to be multiplied by both coverages. The adsorbate's atoms vibrate harmonically on a rigid slab, with imaginary modes and those under 50 cm⁻¹ raised to that, which understates the entropy of what is loosely bound. They leave out the layer's own vibrations and the entropy of its arrangements. The products apart have no energy here, so no rise to them is counted.", "°C": [200, 300, 400], "forward": {"rev-vdW-DF2_zero_point_change_to_the_top_eV": 0.0, "rev-vdW-DF2_prefactor_over_the_top_at_300_°C_per_s": "5.1e+12", "log10_rate_constant_per_s": {"rev-vdW-DF2": [4.5, 5.9, 6.9], "r²SCAN+rVV10": [2.7, 4.4, 5.7], "optB88-vdW": [4.3, 5.8, 6.8], "RPBE": [9.3, 9.9, 10.3], "range": [6.6, 5.5, 4.6], "range_without_RPBE": [1.8, 1.5, 1.2]}}, "from_the_gas": {"about": "Of an ideal gas that is trapped at every collision, and then either leaves or takes this step, on 15 sites a nm². It assumes a free way to where the path begins, which may be a ready hole in the layer, so the real chance may be orders of magnitude lower.", "collisions_per_site_and_s_at_10_Pa": [7000.0, 6400.0, 5900.0], "log10_chance_per_collision_if_the_way_in_is_free": {"rev-vdW-DF2": [0.0, 0.0, 0.0], "r²SCAN+rVV10": [0.0, 0.0, 0.0], "optB88-vdW": [0.0, 0.0, 0.0], "RPBE": [-2.1, -2.6, -2.9], "range": [2.1, 2.6, 2.9], "range_without_RPBE": [0.0, 0.0, 0.0]}}}, "in_rev-vdW-DF2": {"apart": {"AlCl3*": "Al to 2 Al; Cl to 1 Al (×2); Al to a spectator's O (×2)"}, "along_the_path": {"before": {"eV_against_the_top_on_the_structures_mesh": -0.59, "parting_Al1–Cl3_Å": 2.38, "bonded": "Al to 2 Al; Cl to 1 Al (×2); Al to a spectator's O (×2)"}, "top": {"eV_against_the_top_on_the_structures_mesh": 0.0, "parting_Al1–Cl3_Å": 4.28, "bonded": "Al to 1 Al; Cl to 2 Al; Cl to 1 Al; Al to a spectator's O (×2)"}, "after": {"eV_against_the_top_on_the_structures_mesh": -0.22, "parting_Al1–Cl3_Å": 5.98, "bonded": "Cl to 1 Al; Al to a spectator's O (×2)"}}, "at_the_top": {"bonds_to_the_slab_Å": {"Al1–Al(s)": [3.1], "Cl3–Al(s)": [2.42, 2.6], "Cl4–Al(s)": [2.62]}, "own_bonds_Å": {"Al1–Cl2": 2.13, "Al1–Cl4": 2.19}, "bader_charge_e": -0.06, "bader_charges_e": {"Al1": 2.45, "Cl2": -0.81, "Cl3": -0.85, "Cl4": -0.85}, "work_function_eV": {"the_layer_alone": 2.97, "with_it": 3.15}, "moment_of_the_cell_μB": 0.52, "wavenumbers_cm-1": "42 64 82 114 142 161 168 206 257 399 468 537", "to_the_nearest_spectators_Å": ["Al1–O(l) 1.77", "Al1–O(l) 1.84", "Cl4–H(l) 2.76", "Cl3–C(l) 3.04"], "structure_Å": "Al1 0.00 0.00 2.66; Cl2 -0.32 -0.08 4.77; Cl3 1.63 -3.89 1.94; Cl4 2.08 -0.64 2.42; Al(s) 0.56 1.31 -0.09; Al(s) 2.66 -5.07 -0.14; Al(s) 0.66 -3.05 -0.12; Al(s) 2.67 -0.85 -0.13; O(l) 0.01 1.54 1.78; O(l) -1.52 -0.66 1.88; H(l) 3.19 -2.63 3.97; C(l) 0.58 -6.53 3.00"}}, "notes": ["AlCl3* is bound differently on the clean face (Al to 4 Al and 1 Ru; Cl to 1 Al (×3)), so the two faces' values are of unlike states.", "Some of the clean face's values are from a cell of another width.", "The clean face's top is no saddle.", "The two faces' tops are bound in unlike ways, so their difference includes a change of path."], "doubts": ["The barrier to getting through the layer from the gas has no estimate here, and may be what limits this step.", "Some of these results are doubtful; see the notes after them."], "notes_on_the_results": {"doubts": ["On a rigid slab the saddle has no imaginary mode, so its lowest one is left out of the rates."]}, "run_times": ["a search for a fragment's layers with the learned potential PET-MAD (266 atoms): 10,473 s on 16 vCPUs (AMD EPYC).", "anneals by molecular dynamics, and relaxations with a learned potential, and not DFT (182 atoms): 135 s on one shared H100.", "relaxations with a learned potential, and not DFT (182 atoms): 2 s on one shared H100.", "rev-vdW-DF2 relaxation of a slab in our DFT code, 4 runs (182 atoms): 1,372 to 1,521 s each on 16 vCPUs (AMD EPYC).", "rev-vdW-DF2 single point on a slab in our DFT code, with a search for lower electronic states, 4 runs (182 to 186 atoms): 48 to 2,567 s each on 16 vCPUs (AMD EPYC, Intel Xeon).", "a search for a fragment's poses with the learned potential PET-MAD (130 atoms): 693 s on 16 vCPUs (AMD EPYC).", "a search for a step's saddles with the learned potential PET-MAD, 2 runs (130 to 186 atoms): 1,256 to 3,366 s each on 16 vCPUs (AMD EPYC).", "a search for a fragment's poses among spectators with the learned potential PET-MAD (186 atoms): 2,725 s on 16 vCPUs (Intel Xeon).", "rev-vdW-DF2 search for a saddle and its ends in our DFT code, with the learned potential PET-MAD choosing the steps (186 atoms): 3,127 s on 16 vCPUs (Intel Xeon).", "r²SCAN+rVV10 single point on a slab in our DFT code, with a search for lower electronic states (182 atoms): 230 s on 16 vCPUs (AMD EPYC).", "optB88-vdW single point on a slab in our DFT code, with a search for lower electronic states (182 atoms): 203 s on 16 vCPUs (Intel Xeon).", "RPBE single point on a slab in our DFT code, with a search for lower electronic states (182 atoms): 90 s on 16 vCPUs (AMD EPYC).", "r²SCAN+rVV10 single point on a slab in our DFT code, with a search for lower electronic states (186 atoms): 243 s on 32 vCPUs (AMD EPYC).", "optB88-vdW single point on a slab in our DFT code, with a search for lower electronic states (186 atoms): 265 s on 32 vCPUs (AMD EPYC).", "RPBE single point on a slab in our DFT code, with a search for lower electronic states (186 atoms): 197 s on 32 vCPUs (AMD EPYC).", "rev-vdW-DF2 force constants of an adsorbate by finite differences in our DFT code (186 atoms): 655 s on 16 vCPUs (AMD EPYC)."]}